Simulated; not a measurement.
{"formula": "Si2BAs", "space_group": "I-42d", "property": "refractive index and optical absorption", "method": {"name": "r²SCAN by independent particles, moved to HSE06's gap, without excitons, local fields, phonons or spin–orbit coupling", "program": "dft", "known_error": "In our tests on 54 crystals with direct gaps over 1.2 eV, it missed the refractive index measured below the gap by 3% on average, while Abbe numbers were about a quarter too high, and absorption near the edge was often only half the measured."}, "caution": "Some of these results are doubtful; see the notes after them.", "values": {"refractive_index_at_long_wavelengths": 3.23, "electronic_permittivity": 10.5, "refractive_index_at_589_nm": 3.53, "refractive_index_at_589_nm_by_polarisation": {"across c": 3.6, "along c": 3.41}, "birefringence_at_long_wavelengths": 0.137, "birefringence_at_589_nm": 0.189, "abbe_number": null, "onset_of_direct_absorption_at_1_per_μm_eV": 2.6, "onset_above_band_gap_eV": 1.97, "onset_of_direct_absorption_at_10_per_μm_eV": 3.69, "direct_absorption_at_589_nm_per_μm": 0.096, "efficiency_of_an_ideal_solar_cell_0.5_μm_thick_by_direct_absorption_percent": 1.9}, "structure": {"cell": {"a": 5.085, "c": 10.044}, "sites": [["Si", "8d", 0.188, 0.25, 0.125], ["B", "4a", 0, 0, 0], ["As", "4b", 0, 0, 0.5]], "relaxed_in": "r²SCAN", "starting_structure": "a calculated one from the Alexandria database"}, "ground_state": {"method": "r²SCAN", "program": "dft", "energy_above_hull_meV_per_atom": 20, "magnetic_order": "none"}, "notes_on_the_results": {"notes": ["Every transition is moved up by 0.36 eV, which makes the least direct gap 0.63 eV, as in HSE06. That is also its band gap.", "The transition across r²SCAN's least direct gap, at Γ, is forbidden or nearly so: its Kane energy 2|p|²/m is under 0.01 eV. No transition at that point up to 3.0 eV higher has a mean Kane energy of 1 eV.", "Direct absorption that is under 1 per μm, but can still matter in a thick piece, begins at the least direct gap of 0.63 eV.", "Some polarisation reaches 1 per μm at 2.51 eV, and at 3.18 eV all of them do, a spread of 0.67 eV. By axis, it is first reached at 2.51 eV across c and 3.18 eV along c.", "Up to 8 eV, the mean ε₂, smoothed, has a peak of 32 at 4.8 eV.", "Light of 589 nm lies above the direct gap, so the index there is the real part of a complex one, which we haven't tested and which can change fast with the wavelength. The mean index rises by 0.2626 from 656 to 486 nm, for an Abbe number of 9.7, which doesn't count, since the crystal absorbs at or near those wavelengths.", "Sunlight (AM1.5G) offers 61.3 mA/cm² above the band gap of 0.63 eV, of which a film 500 nm thick on a mirror, with no reflection at its front, absorbs 6.8. With only the radiative loss of a perfect absorber with that gap, a film's efficiency would be 1.9%. That is as uncertain as the absorption near the edge.", "The shift exceeds the gap that it corrects, so the strength of the absorption near the edge is uncertain.", "Spin–orbit coupling, which is left out, narrows the least direct gap by 0.05 eV, and may move the onsets by as much.", "The onsets share the error of HSE06's gap. In our tests on 27 semiconductors to which it gave under 1 eV, HSE06 missed the measured gap by 0.2 eV on average.", "The remaining notes are on the crystal's structure and ground state.", "In r²SCAN, a gap as narrow as this crystal's is often half the real one, or less."]}, "run_times": {"this_property": ["HSE06 single point with band energies, 2 runs (8 atoms, 147 k-points, bands at 3 k-points): 4.5 min each on 16 vCPUs (AMD EPYC).", "r²SCAN single point with independent-particle optics, 2 runs (8 atoms, 245 k-points): 8 s (1 k-point for the optics, 11 empty bands) and 67 s (28 empty bands) on 4 vCPUs (AMD EPYC).", "Together these used 2.5 vCPU-hours."]}}